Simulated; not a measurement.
{"formula": "Cs2NaCo(CN)6", "space_group": "P2_1/c", "property": "surface energy and band edges", "of": {"face": "(1 0 -1)", "termination": "N, with N at 0.72 Å, C at 0.93 Å and C at 1.38 Å beneath it as cut"}, "method": {"name": "r²SCAN on a slab, with HSE06 for the band edges that are marked so", "program": "dft", "known_error": "In our tests on ten faces, ionisation energies were on average 0.4 eV off in HSE06 and 0.8 in r²SCAN, and up to 1.1 and 1.7 too low (MgO), and seven faces' affinities 0.3 and 0.4 eV off on average, and up to 0.9 and 1.2; the surface energy is untested."}, "notes": ["The band edges are the crystal's own, and leave out the face's states in the gap.", "The cut isn't flat, but goes round some atoms.", "The slab is bare and stoichiometric. A learned potential (PET-OMat) chose its cut and starting positions, from which r²SCAN relaxed it, with its middle held. A reconstruction may have been missed.", "The remaining notes are on the crystal's structure and ground state.", "The gap in r²SCAN is typically 20 to 30% too narrow, by our tests.", "r²SCAN puts the magnetic metals Cr, Fe and Co too low in energy beside many of their compounds, so this crystal's energy above the hull may be too high."], "caution": "Some of these results are doubtful; see the notes after them.", "values": {"surface_energy_J_per_m2": 0.25, "ionisation_energy_eV": 7.45, "electron_affinity_eV": 2.61, "ionisation_energy_hse06_eV": 8.58, "electron_affinity_hse06_eV": 1.71, "gap_at_face_eV": 4.54, "filled_surface_states_above_valence_top_eV": 0.31, "tensile_surface_stress_averaged_over_directions_N_per_m": 0.0, "outer_atoms_move_out_from_slab_middle_A": {"N": -0.16}}, "structure": {"cell": {"a": 7.474, "b": 7.702, "c": 13.078, "beta": 124.71}, "sites": [["Cs", "4e", 0.2366, 0.0492, 0.75], ["Na", "2a", 0, 0, 0], ["Co", "2d", 0.5, 0, 0.5], ["C", "4e", 0.2778, 0.1418, 0.479], ["C", "4e", 0.3338, 0.6976, 0.9757], ["C", "4e", 0.3737, 0.0084, 0.3288], ["N", "4e", 0.1388, 0.2295, 0.465], ["N", "4e", 0.2299, 0.6796, 0.4593], ["N", "4e", 0.2956, 0.0158, 0.2225]], "relaxed_in": "r²SCAN", "starting_structure": "a calculated one from the Materials Project", "slab": {"atoms": 96, "thickness_A": 22.4, "surface_cell": {"a": 7.7, "b": 10.75, "gamma": 90.0}}}, "ground_state": {"method": "r²SCAN", "program": "dft", "energy_above_hull_meV_per_atom": 27, "magnetic_order": "none"}, "notes_on_the_results": {"notes": ["Relaxing moves Cs atoms by up to 1.1 Å, so the values are of a face that has rearranged, and may no longer end as it was cut.", "The band edges in HSE06 rest on its gap for the crystal, of 6.88 eV. If this gap lies between the filled and the empty d levels of Co, HSE06 may overstate it, since in pyrite it sets such levels over 1 eV farther apart than GW does (Zhang and Jiang, 2021, Front. Chem. 9, 747972).", "The cut breaks 9.7 Cs–N (3.34 to 3.64 Å) and 4.8 Na–N (2.48 to 2.49 Å) bonds per nm², besides 9.7 Cs–C (3.58 to 3.79 Å) contacts, for the two new faces together."]}, "run_times": {"this_property": ["The learned potential PET-OMat, first guess at the structure, which DFT may not use (32 atoms): 11 s on 4 vCPUs (AMD EPYC).", "The learned potential PET-OMat, screening and relaxations of candidate slabs, 3 runs (at most 128 atoms): from 4.1 min (1 face) to 15 min (12 faces) on 16 vCPUs (AMD EPYC), summing to 24 min.", "r²SCAN relaxation in a fixed cell, 6 runs (cell with vacuum): from 23 s (64 atoms, 6 k-points, 5 steps) to 2.9 min (96 atoms, 6 k-points, 7 steps) on 16 vCPUs, summing to 7.3 min.", "r²SCAN single point, 9 runs: from 7 s (32 atoms, 3×3×3 k-mesh) to 73 s (96 atoms, 6 k-points, cell with vacuum) on 16 vCPUs, summing to 4.9 min.", "r²SCAN single point, 3 runs (32 atoms): from 21 s to 36 s (both of those: 24 k-points) on 4 vCPUs (Intel Xeon), summing to 93 s.", "r²SCAN single point with band energies, 3 runs (cell with vacuum): from 73 s (64 atoms, 9 k-points, bands at 16 k-points) to 3.8 min (96 atoms, 6 k-points, bands at 17 k-points) on 16 vCPUs (Intel Xeon), summing to 7.5 min.", "r²SCAN single point with band energies, 2 runs (32 atoms, bands at 1 k-point): 14 s (8 k-points) and 17 s (12 k-points) on 4 vCPUs (Intel Xeon).", "HSE06 single point with band energies (32 atoms, 8 k-points, bands at 1 k-point): 43 s on 16 vCPUs (Intel Xeon).", "HSE06 single point, 3 runs (4 k-points, cell with vacuum): from 42 s (32 atoms) to 1.8 min (64 atoms) on 16 vCPUs (Intel Xeon), summing to 3.9 min.", "Together these used 13 vCPU-hours.", "These runs were for 3 cuts of its faces together."]}}